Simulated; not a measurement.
{"formula": "Rb7GdFe6O2(PO4)8", "space_group": "P-1", "property": "orbital make-up of the electronic states", "method": {"name": "r²SCAN+U (U = 2.5 eV on Fe), with Löwdin's projections of the states", "program": "our DFT code", "known_error": "In our tests on eleven compounds of Cr to Ni, VASP's U, which acts on other orbitals than our DFT code's, gave the d states 1 to 9 points more of the valence edge, in one made the lowest empty state another band's, and moved the d states' centre up by up to 0.4 eV and the anion's p down by up to 0.6 in the five where those were compared, while another choice of orbitals often changes a share by 10 to 60% of itself."}, "notes": ["Our DFT code projects the states on free atoms' orbitals, made orthogonal by Löwdin's method, and our own script averages over energy, so counts and shares are approximate.", "A shell's centre is the mean energy of the middle 80% of its filled states, over all its element's atoms, and its marks are the means around their 10% and 90% points. Its count includes its share of the bonds, so a formally empty shell has one too.", "What a shell has below the lowest energy that is counted, as in the 2s bands of N, O and F, is left out, so its count can be short.", "r²SCAN puts Gd's filled 4f states about 3 eV too high, and its empty ones too low.", "Energies are from the valence-band top, and states are counted down to −12 eV, or −17 for Rb 4p. A shell may have gaps between its marks, so its centre is a mean and needn't be a level. Weight in a distant band can pull a mark far out, and the centre too.", "The U lowers the filled states of the shell that it acts on and raises the empty ones, so these figures depend on its size.", "The shares of the highest filled and the lowest empty state are means over any states that are degenerate with them. Those within 0.3 eV can differ, since a flatter band nearby can outweigh that state.", "The rest of the states lies in shells that aren't named, such as most elements' outer s, or in no orbital, as between the atoms. Most metals' empty p shells aren't projected on, so their neighbours' counts and shares take in part of that weight.", "The d shell of Gd is wide enough to take in part of the neighbours' states, so its weight in the filled states can be too high.", "These states are calculated without spin–orbit coupling, which would split Gd 4f and Rb 4p.", "The remaining notes are on the crystal's structure and ground state.", "In our tests on oxides, the gap in r²SCAN with a U missed measured ones by 0.5 eV on average, and was about as often too wide as too narrow.", "r²SCAN+U can choose the wrong magnetic order, or give one to a crystal that really has none."], "caution": "The crystal's structure or ground state is in some doubt; see the notes after the results.", "structure": {"cell": {"a": 9.302, "b": 9.922, "c": 10.036, "alpha": 91.93, "beta": 94.23, "gamma": 115.96}, "sites": [["Rb", "1a", 0, 0, 0], ["Rb", "2i", 0.1271, 0.9767, 0.3752], ["Rb", "2i", 0.1827, 0.44, 0.9054], ["Rb", "2i", 0.4248, 0.7911, 0.6578], ["Gd", "1g", 0, 0.5, 0.5], ["Fe", "2i", 0.3359, 0.0935, 0.754], ["Fe", "2i", 0.3426, 0.422, 0.2776], ["Fe", "2i", 0.3448, 0.8933, 0.0325], ["P", "2i", 0.0593, 0.7576, 0.7795], ["P", "2i", 0.2902, 0.3326, 0.572], ["P", "2i", 0.3029, 0.7319, 0.3053], ["P", "2i", 0.4088, 0.2309, 0.0382], ["O", "2i", 0.0789, 0.6273, 0.7104], ["O", "2i", 0.1159, 0.2674, 0.2247], ["O", "2i", 0.126, 0.7837, 0.9286], ["O", "2i", 0.1504, 0.9021, 0.705], ["O", "2i", 0.1636, 0.392, 0.5536], ["O", "2i", 0.2046, 0.7099, 0.4255], ["O", "2i", 0.215, 0.1754, 0.6268], ["O", "2i", 0.2403, 0.8036, 0.1968], ["O", "2i", 0.2842, 0.5793, 0.2465], ["O", "2i", 0.3155, 0.2167, 0.8993], ["O", "2i", 0.3206, 0.0849, 0.1081], ["O", "2i", 0.3455, 0.3122, 0.4335], ["O", "2i", 0.4067, 0.3651, 0.1174], ["O", "2i", 0.414, 0.7331, 0.9712], ["O", "2i", 0.4327, 0.0075, 0.8764], ["O", "2i", 0.4297, 0.4415, 0.6695], ["O", "2i", 0.4816, 0.8366, 0.3546]], "relaxed_in": "r²SCAN+U (U = 2.5 eV on Fe)", "starting_structure": "a calculated one from the Materials Project"}, "values": {"filled_shells": {"Rb 4p": {"electrons_per_atom": 6.0, "centre_eV": -9.3, "lower_mark_eV": -9.6, "upper_mark_eV": -9.0}, "Gd 5d": {"electrons_per_atom": 1.1, "centre_eV": -3.8, "lower_mark_eV": -7.1, "upper_mark_eV": -1.2}, "Gd 4f": {"electrons_per_atom": 7.1, "centre_eV": -2.57, "lower_mark_eV": -3.0, "upper_mark_eV": -2.0}, "Fe 3d": {"electrons_per_atom": 5.6, "centre_eV": -5.64, "lower_mark_eV": -7.5, "upper_mark_eV": -1.8}, "P 3p": {"electrons_per_atom": 1.0, "centre_eV": -5.25, "lower_mark_eV": -6.9, "upper_mark_eV": -2.9}, "O 2p": {"electrons_per_atom": 5.1, "centre_eV": -2.98, "lower_mark_eV": -6.6, "upper_mark_eV": -0.8}}, "shares_within_0.3_eV_of_the_valence_band_top_percent": {"O 2p": 80, "Fe 3d": 17, "the rest": 3}, "shares_within_0.3_eV_of_the_conduction_band_bottom_percent": {"Fe 3d": 88, "O 2p": 10, "P 3p": 1, "the rest": 2}, "shares_of_the_highest_filled_state_percent": {"O 2p": 77, "Fe 3d": 20, "the rest": 3}, "shares_of_the_lowest_empty_state_percent": {"Fe 3d": 90, "O 2p": 7, "P 3p": 1, "the rest": 1}, "other_spins_edge_below_the_valence_band_top_eV": 0.11, "other_spins_edge_above_the_conduction_band_bottom_eV": 0.01, "top_and_bottom_have_opposite_spins": false}, "ground_state": {"method": "r²SCAN+U", "program": "our DFT code", "energy_above_hull_meV_per_atom": 0, "magnetic_order": "ferrimagnetic", "kind_of_order_is_decided_in_this_method": false}, "notes_on_the_results": {"notes": ["The highest energy at which Rb 4p holds most of the states is −9.08 eV, and the next band begins 0.25 eV above that.", "The remaining notes are on the crystal's structure and ground state.", "The magnetic order is undecided, since the lowest states are too close to rank with confidence."]}, "run_times": {"this_property": ["Our DFT code, r²SCAN+U single point with density of states (56 atoms, 3×3×3 k-mesh, 294-point k-mesh for the density of states, spin-polarised): 29 min on 16 vCPUs (AMD EPYC)."]}}